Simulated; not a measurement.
{"formula": "LiCaAlH6", "space_group": "P-31c", "property": "spin–orbit splittings at the band edges", "method": {"name": "r²SCAN with spin–orbit coupling", "program": "dft", "known_error": "In our tests on 11 semiconductors with no atom heavier than tellurium, r²SCAN's split-off energies were typically 5% under the measured ones (in Carrier and Wei, arXiv:cond-mat/0403409), while its gaps are usually too narrow, and its spin splittings have had only one test against measurement (Sakano et al., arXiv:1205.3005)."}, "notes": ["The bands, and so the gap, were made self-consistent with spin–orbit coupling, with no atom moved.", "The crystal has an inversion, which with time reversal keeps every level twofold, so no band's spins are split.", "Coordinates of k are in the reciprocal axes of the conventional cell.", "The remaining notes are on the crystal's structure and ground state.", "The gap in r²SCAN is typically 20 to 30% too narrow, by our tests."], "values": {"r²SCAN_gap_without_the_coupling_eV": 3.27, "r²SCAN_gap_with_the_coupling_eV": 3.27, "valence_top_at": "near k = (0.67, −0.33, 0.08)", "conduction_bottom_at": "Γ", "valence_spin_splitting_meV": 0, "valence_spin_splitting_coefficient_α_eV_Å": 0, "conduction_spin_splitting_meV": 0, "conduction_spin_splitting_coefficient_α_eV_Å": 0}, "structure": {"cell": {"a": 4.795, "c": 9.342}, "sites": [["Li", "2c", "1/3", "2/3", 0.25], ["Ca", "2b", 0, 0, 0], ["Al", "2d", "2/3", "1/3", 0.25], ["H", "12i", 0.026, 0.3835, 0.6436]], "relaxed_in": "r²SCAN", "starting_structure": "a calculated one from the Alexandria database"}, "ground_state": {"method": "r²SCAN", "program": "dft", "energy_above_hull_meV_per_atom": 10, "magnetic_order": "none"}, "notes_on_the_results": {"notes": ["Without the coupling, neither edge is a threefold level that lies clear of the other bands, so no split-off energy is given."]}, "run_times": {"this_property": ["r²SCAN+SOC single point with band energies (18 atoms, 75 k-points, with a search for the band edges over many further k-points): 3 s on 16 vCPUs (AMD EPYC)."]}}